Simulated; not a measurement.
{"formula": "BaSrAg2Te2F2", "space_group": "P4mm", "property": "lattice thermal conductivity", "of": {"temperature_K": 300}, "method": {"name": "the phonons' Boltzmann equation with three-phonon, four-phonon and isotope scattering, and wave-like tunnelling between branches, on forces from r²SCAN", "program": "The DFT code, phono3py 4.13 and FourPhonon 1.3, with our own scripts for the force constants", "known_error": "In our tests near 300 K, some in PBEsol, crystals that were too anharmonic for this method or had imaginary modes came out at 0.3 to 4 times the measured value."}, "notes": ["Ba and Sr are ordered here on sites with like surroundings, over which a real sample may mix them at random. The conductivity is the ordered model's. Scattering by disorder is left out, so the disordered alloy's may be several times lower, above all where it mixes unlike masses.", "An element's sites are numbered in the order in which the structure lists them.", "Wavevectors q are in the reciprocal axes of the conventional cell.", "The values leave out spin–orbit coupling.", "The remaining notes are on the crystal's structure and ground state.", "r²SCAN puts Cu's and Ag's filled d levels too high, so such a compound's gap is typically 0.6 to 1.1 eV too narrow, and can close.", "With spin–orbit coupling a gap in r²SCAN is usually too narrow, so it needn't be nearer the real one than the gap without."], "caution": "Some of these results are doubtful; see the notes after them.", "structure": {"cell": {"a": 4.439, "c": 9.715}, "sites": [["Ag", "2c", 0.5, 0, 0], ["Ba", "1a", 0, 0, 0.3634], ["Sr", "1b", 0.5, 0.5, 0.6436], ["Te", "1a", 0, 0, 0.8091], ["Te", "1b", 0.5, 0.5, 0.1925], ["F", "2c", 0.5, 0, 0.5159]], "relaxed_in": "r²SCAN", "starting_structure": "a calculated one from the Open Quantum Materials Database"}, "values": {"conductivity_W_per_m_K": null}, "ground_state": {"method": "r²SCAN", "program": "dft", "energy_above_hull_meV_per_atom": 7, "magnetic_order": "none"}, "notes_on_the_results": {"notes": ["The conductivity isn't settled, since at 300 K the calculated widths of its phonons are on average 14.5% of their frequencies, and we trust this perturbation theory only up to 8%. Without four-phonon scattering, whose calculated rates are unsure once they are so high, the mean width would be 8.2%. The fitted force constants give no imaginary phonon.", "The solution itself came to 0.53 W/(m K), as a mean over directions. That and the figures below may be far off, and count as no values. In our tests, crystals that were too anharmonic mostly came out at 0.4 to 0.9 times their measured conductivities, but CuI at 4 times. The force constants were fitted to the forces in 140 randomly displaced supercells, with Born charges found by perturbation theory with r²SCAN.", "By direction, the solution came to 0.61 W/(m K) in the plane of a and b, and 0.35 along c.", "The heat capacity is 1.67 MJ/(m³ K). In displacements as large as classical thermal motion's, the cubic forces are 25% of the harmonic ones. The strongest bonds set that figure, which says little of a loosely held atom. Over all the modes, most of which carry little heat, the phonons' widths are on average 14.5% of their frequencies, and would be 8.2% without four-phonon scattering. Four-phonon collisions make 34% of the scattering of those that carry the heat.", "Half of the heat is carried by phonons below 46 cm⁻¹, and nine tenths below 259, in a spectrum that reaches 326 and whose widest gap runs from 147 to 165. Half is carried by free paths of over 3.1 nm, in modes that hold 1.6% of the heat capacity. Half is carried by phonons that are faster than 1.5 km/s, and half by those that live longer than 1.8 ps. These medians follow whichever modes still carry the heat, so more scattering can raise them.", "By frequency, in steps of 50 cm⁻¹ from zero, the shares of the heat are 50, 19, 10, 3, 8 and 10%, with 1% above 300. By branch, counted from the lowest at each wavevector, the first 6 carry 16, 12, 21, 1, 1 and 0%, and the other 18 together 49%.", "These are the 8 modes with the largest shares of the heat on this mesh of 1,183 wavevectors, each with its number of equivalent wavevectors, its frequency, speed and lifetime, and their joint share: branch 3 at q = (1/13, 0, 0), ×4, 21 cm⁻¹, 3.5 km/s, 19 ps, 8.5%; branch 3 at q = (0, 0, 1/7), ×2, 15 cm⁻¹, 2.9 km/s, 33 ps, 4.2%; branch 1 at q = (1/13, 0, 1/7), ×8, 12 cm⁻¹, 1.5 km/s, 23 ps, 3.1%; branch 3 at q = (1/13, 0, 1/7), ×8, 26 cm⁻¹, 3.2 km/s, 4.1 ps, 2.5%; branch 2 at q = (1/13, 1/13, 0), ×4, 17 cm⁻¹, 1.9 km/s, 21 ps, 2.5%; branch 1 at q = (1/13, 0, 0), ×4, 10 cm⁻¹, 1.6 km/s, 20 ps, 2.0%; branch 2 at q = (1/13, 1/13, 1/7), ×8, 19 cm⁻¹, 1.9 km/s, 9.7 ps, 1.9%; branch 3 at q = (1/13, 1/13, 0), ×4, 27 cm⁻¹, 2.9 km/s, 6.0 ps, 1.6%. The modes nearest Γ also stand for the longer waves that the mesh misses, so their shares, and those of the lowest frequencies, depend on the mesh. The four-phonon rates are sampled at random, so the lifetime and share of a mode that is scattered mostly that way can be far off.", "It would be 72% higher without four-phonon scattering, the same with one isotope of each element, and 1% lower by relaxation times, which treat every collision as resisting the flow. The rise without four-phonon scattering is more than those collisions' share suggests, partly since it rests on modes with little other scattering, which are sampled coarsely. Tunnelling between modes gives 27% of it, or 0.14 W/(m K), which is left out of the shares of the heat above. Our own correction for the longest sound waves, which phono3py's mesh samples poorly, gives 8% of the conductivity. In grains of 100 nm, whose walls scatter every phonon, it is 0.48 W/(m K), or 91% as much. That includes 0.14 W/(m K) of tunnelling, which was calculated again with the walls' scattering added to the modes' widths. Of the heat in those grains, tunnelling aside, half is carried below 73 cm⁻¹ and nine tenths below 261, and the lowest three branches carry 43%. With tunnelling, the conductivity within such a grain is 0.56 W/(m K) along a, 0.56 along b and 0.31 along c. Tunnelling isn't calculated again for the mean values without four-phonon scattering and with one isotope of each element, but is held at 0.14 W/(m K).", "By the fitted force constants, the lowest optical mode at Γ is 42 cm⁻¹, moving the atoms mostly perpendicular to c, with 59% of its kinetic energy on Ag and 36% on Te (20% on Te1 and 15% on Te2); and the lowest mode of the waves that double the cell, at Z, is 25 cm⁻¹, moving the atoms mostly perpendicular to c, with 31% of its kinetic energy on Te (21% on Te2), 26% on Ag, 24% on Ba and 14% on Sr. Under 40 cm⁻¹ the fit can be off by tens of cm⁻¹, and can hide a weak instability. A mode can be low because its atoms are heavy, so these shares needn't show which atom is held most loosely.", "At 300 K its phonons are strongly damped. Heat then also shifts their frequencies, which is left out, and can change the value by a third or more.", "A separate calculation of its harmonic spectrum, by frozen waves, found no imaginary mode at its own wavevectors."]}, "run_times": {"this_property": ["Drawing of randomly displaced supercells: 1 s on 4 vCPUs (AMD EPYC).", "r²SCAN single point, 72 runs: from 9 s (32 atoms, 12 k-points) to 33 s (40 atoms, 3×3×3 k-mesh) on 16 vCPUs (AMD EPYC), summing to 16 min.", "r²SCAN single point, 72 runs: from 16 s (24 atoms, 12 k-points) to 31 s (40 atoms, 6 k-points) on 4 vCPUs (AMD EPYC), summing to 28 min.", "r²SCAN DFPT permittivity and Born charges with their ground state (8 atoms, 72 k-points, 200-point k-mesh for the density and further k-points of its own for the field's response): 92 s on 4 vCPUs (AMD EPYC).", "phono3py and FourPhonon, phonon Boltzmann transport with three-phonon scattering and randomly sampled four-phonon processes, after a fit of force constants to given forces (8 atoms, 1,183 three-phonon q-points): 2.2 min on 16 vCPUs (AMD EPYC).", "Together these used 6.8 vCPU-hours."]}}